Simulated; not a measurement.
{"formula": "GdAgS2", "space_group": "P4_12_12", "property": "magnetic ground state among collinear orders", "method": {"name": "r²SCAN", "program": "dft", "known_error": "On compounds whose moments are Gd's in our tests, it told rightly whether a magnet has a net moment or is an antiferromagnet in 74 of 88, and gave a net moment to 14 of the 68 antiferromagnets. Its competing phases and elements may have used any of our builds. Put on one zero, their energies agreed within 0.13 meV per atom in nine of ten, but about one magnetic run in fifty ended in another state."}, "notes": ["The moments are spins alone, and a site's is that within a sphere whose radius is about 0.4 of its atom's shortest bond.", "The gap in r²SCAN is typically 20 to 30% too narrow, by our tests."], "caution": "Some of these results are doubtful; see the notes after them.", "values": {"magnetic_order": "antiferromagnetic", "kind_of_order_is_decided_in_this_method": true, "net_moment_μB_per_formula_unit": 0.0, "site_moments_μB": {"Gd": [6.96, -6.96]}, "list_of_orders": [{"order": "the ground state's order (spins opposed in none of the Gd–Gd pairs at 4.12 Å, all at 4.16 Å, none at 4.20 Å, all at 5.44 Å, all at 5.46 Å and all at 7.32 Å)", "energy_meV_per_magnetic_atom": -4.6}, {"order": "spins opposed in half of the Gd–Gd pairs at 4.12 Å, half at 4.16 Å, half at 4.20 Å, all at 5.44 Å, all at 5.46 Å and half at 7.32 Å", "energy_meV_per_magnetic_atom": -4.5}, {"order": "spins opposed in half of the Gd–Gd pairs at 4.12 Å, half at 4.16 Å, half at 4.20 Å, all at 5.44 Å, all at 5.46 Å and none at 7.32 Å", "energy_meV_per_magnetic_atom": -4.5}, {"order": "spins opposed in all of the Gd–Gd pairs at 4.12 Å, none at 4.16 Å, all at 4.20 Å, all at 5.44 Å, all at 5.46 Å and all at 7.32 Å", "energy_meV_per_magnetic_atom": -4.4}, {"order": "parallel spins", "energy_meV_per_magnetic_atom": 0}]}, "structure": {"cell": {"a": 7.705, "c": 12.563}, "sites": [["Ag", "8b", 0.0188, 0.2614, 0.1891], ["Gd", "8b", 0.0012, 0.2502, 0.6275], ["S", "8b", 0.0227, 0.2275, 0.8489], ["S", "8b", 0.0287, 0.2782, 0.4065]], "relaxed_in": "r²SCAN", "starting_structure": "a calculated one from the Open Quantum Materials Database"}, "ground_state": {"method": "r²SCAN", "program": "dft", "energy_above_hull_meV_per_atom": 0}, "notes_on_the_results": {"notes": ["By their coarse meshes of k-points, the list's energies can be several meV off.", "The crystal's relaxation began in space group P2_12_12_1 with 32 atoms in the primitive cell, and ended within 0.03 Å of the higher symmetry of space group P4_12_12.", "Only estimates put some other structures of this formula higher, so one may still be lower. They rest on stored DFT results in the DFT code's r²SCAN+rVV10, shifted by a fit to the scale of the DFT code's r²SCAN. Only the shift depends on structures that a learned potential relaxed.", "Spins are parallel out to 4.12 Å, and opposed in all of the Gd–Gd pairs at 4.16 Å and in none at 4.20 Å. The pairs that S bridges at over 140° are Gd–S–Gd at 5.44 Å (159°) and 5.46 Å (163°), all opposed.", "This is the lowest state found from 31 collinear starts. The list's distances and energies, per Gd, are from rougher runs with fewer k-points, on the structure relaxed from parallel spins. With the two compared states relaxed and with the full k-points, this state lies 4.6 meV per Gd below parallel spins. The list leaves out further states, from −3.9 up."]}}